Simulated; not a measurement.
{"formula": "Pb3O4", "space_group": "P4_2/mbc", "property": "lattice thermal conductivity", "of": {"temperature_K": 600}, "method": {"name": "the phonons' Boltzmann equation with three-phonon, four-phonon and isotope scattering, and wave-like tunnelling between branches, on forces from r²SCAN", "program": "The DFT code, phono3py 4.13 and FourPhonon 1.3, with our own scripts for the force constants", "known_error": "In our tests near 300 K, some in PBEsol, crystals that were too anharmonic for this method or had imaginary modes came out at 0.3 to 4 times the measured value."}, "notes": ["An element's sites are numbered in the order in which the structure lists them.", "Wavevectors q are in the reciprocal axes of the conventional cell.", "The vibrations are calculated without spin–orbit coupling, which can shift them with such heavy atoms.", "The remaining notes are on the crystal's structure and ground state.", "The gap in r²SCAN is typically 20 to 30% too narrow, by our tests."], "caution": "Some of these results are doubtful; see the notes after them.", "values": {"conductivity_W_per_m_K": null}, "structure": {"cell": {"a": 8.903, "c": 6.629}, "sites": [["Pb", "4d", 0, 0.5, 0.25], ["Pb", "8h", 0.1453, 0.1641, 0], ["O", "8g", 0.329, 0.829, 0.25], ["O", "8h", 0.0946, 0.6341, 0]], "relaxed_in": "r²SCAN", "starting_structure": "a measured one from the Crystallography Open Database"}, "ground_state": {"method": "r²SCAN", "program": "dft", "energy_above_hull_meV_per_atom": 0, "magnetic_order": "none"}, "notes_on_the_results": {"notes": ["The conductivity isn't settled, since at 600 K the calculated widths of its phonons are on average 10.3% of their frequencies, and we trust this perturbation theory only up to 8%. Without four-phonon scattering, whose calculated rates are unsure once they are so high, the mean width would be 6.7%. The fitted force constants give no imaginary phonon.", "The solution itself came to 0.94 W/(m K), as a mean over directions. That and the figures below may be far off, and count as no values. In our tests, crystals that were too anharmonic mostly came out at 0.4 to 0.9 times their measured conductivities, but CuI at 4 times. The force constants were fitted to the forces in 50 randomly displaced supercells, with Born charges found by perturbation theory with r²SCAN.", "By direction, the solution came to 0.82 W/(m K) in the plane of a and b, and 1.19 along c.", "The heat capacity is 2.11 MJ/(m³ K). In displacements as large as classical thermal motion's, the cubic forces are 26% of the harmonic ones. The strongest bonds set that figure, which says little of a loosely held atom. Over all the modes, most of which carry little heat, the phonons' widths are on average 10.3% of their frequencies, and would be 6.7% without four-phonon scattering. Four-phonon collisions make 31% of the scattering of those that carry the heat.", "Half of the heat is carried by phonons below 29 cm⁻¹, and nine tenths below 285, in a spectrum that reaches 558. Half is carried by free paths of over 7.0 nm, in modes that hold 1.1% of the heat capacity. Half is carried by phonons that are faster than 1.7 km/s, and half by those that live longer than 3.6 ps. These medians follow whichever modes still carry the heat, so more scattering can raise them.", "By frequency, in steps of 50 cm⁻¹ from zero, the shares of the heat are 64, 11, 8, 4, 1, 3, 2 and 2%, with 5% above 400. By branch, counted from the lowest at each wavevector, the first 6 carry 19, 18, 19, 2, 1 and 2%, and the other 78 together 39%.", "These are the 8 modes with the largest shares of the heat on this mesh of 175 wavevectors, each with its number of equivalent wavevectors, its frequency, speed and lifetime, and their joint share: branch 2 at q = (1/5, 0, 0), ×4, 14 cm⁻¹, 1.8 km/s, 37 ps, 6.8%; branch 3 at q = (0, 0, 1/7), ×2, 25 cm⁻¹, 3.1 km/s, 24 ps, 6.3%; branch 3 at q = (1/5, 0, 0), ×4, 18 cm⁻¹, 2.2 km/s, 18 ps, 5.4%; branch 1 at q = (2/5, 1/5, 0), ×8, 16 cm⁻¹, 2.5 km/s, 7.7 ps, 3.8%; branch 1 at q = (2/5, 1/5, 1/7), ×16, 18 cm⁻¹, 1.8 km/s, 6.6 ps, 3.1%; branch 3 at q = (1/5, 1/5, 0), ×4, 30 cm⁻¹, 2.5 km/s, 8.4 ps, 2.7%; branch 2 at q = (1/5, 1/5, 1/7), ×8, 23 cm⁻¹, 1.6 km/s, 12 ps, 2.6%; branch 1 at q = (1/5, 0, 0), ×4, 11 cm⁻¹, 1.4 km/s, 22 ps, 2.6%. The modes nearest Γ also stand for the longer waves that the mesh misses, so their shares, and those of the lowest frequencies, depend on the mesh. The four-phonon rates are sampled at random, so the lifetime and share of a mode that is scattered mostly that way can be far off.", "It would be 34% higher without four-phonon scattering, the same with one isotope of each element, and 1% lower by relaxation times, which treat every collision as resisting the flow. Tunnelling between modes gives 37% of it, or 0.35 W/(m K), which is left out of the shares of the heat above. Our own correction for the longest sound waves, which phono3py's mesh samples poorly, gives 9% of the conductivity. In grains of 100 nm, whose walls scatter every phonon, it is 0.86 W/(m K), or 91% as much. Of the heat in those grains, tunnelling aside, half is carried below 31 cm⁻¹ and nine tenths below 304, and the lowest three branches carry 50%. With the bulk crystal's tunnelling, the conductivity within such a grain is 0.73 W/(m K) along a, 0.73 along b and 1.10 along c. Tunnelling isn't calculated again for the mean values without four-phonon scattering, with one isotope of each element and in grains, but is held at 0.35 W/(m K).", "By the fitted force constants, the lowest optical mode at Γ is 32 cm⁻¹, with 86% of its kinetic energy on Pb (68% on Pb2 and 18% on Pb1) and 14% on O (12% on O1); and the lowest mode of the waves that double the cell, at M, is 11 cm⁻¹, moving the atoms mostly perpendicular to c, with 92% of its kinetic energy on Pb (55% on Pb2 and 38% on Pb1). Under 40 cm⁻¹ the fit can be off by tens of cm⁻¹, and can hide a weak instability.", "At 600 K its phonons are strongly damped. Heat then also shifts their frequencies, which is left out, and can change the value by a third or more.", "In its harmonic spectrum, by frozen waves, a mode at Γ or on the zone's boundary is too soft, beside the calculation's noise, to be sure of its frequency or that it's real.", "The remaining notes are on the crystal's structure and ground state.", "The crystal's relaxation began in space group Pbam with 28 atoms in the primitive cell, and ended within 0.03 Å of the higher symmetry of space group P4_2/mbc."]}, "run_times": {"this_property": ["Drawing of randomly displaced supercells: 2 s on 4 vCPUs (AMD EPYC).", "r²SCAN single point, 54 runs: from 16 s (84 atoms, 4 k-points) to 97 s (140 atoms, 9 k-points) on 16 vCPUs (AMD EPYC), summing to 30 min.", "r²SCAN DFPT permittivity and Born charges with their ground state (28 atoms, 36 k-points, further k-points of its own for the field's response): 73 s on 16 vCPUs (AMD EPYC).", "phono3py and FourPhonon, phonon Boltzmann transport with three-phonon scattering and randomly sampled four-phonon processes, after a fit of force constants to given forces (28 atoms, 175 three-phonon q-points): 2.5 min on 16 vCPUs (AMD EPYC).", "Together these used 9.0 vCPU-hours."]}}